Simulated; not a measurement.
{"formula": "Ca4InGa3", "space_group": "Pmm2", "property": "plasma frequency and Fermi velocity", "method": {"name": "r²SCAN", "program": "The DFT code and BoltzTraP2 26.3.1", "known_error": "In our tests on 28 metals, its plasma frequencies missed the measured ones by 13% in the median and were mostly too high, most of all in the magnets Fe and FeSn, at 1.7 and 2.6 times the measured."}, "notes": ["BoltzTraP2 interpolated the bands from 441 irreducible k-points. The sums over the Fermi surface are at 300 K, without spin–orbit coupling. The plasma frequency is Drude's, unscreened. All electrons are taken to have one mean free path λ, which isn't calculated. Correlations that make electrons heavier are left out."], "values": {"plasma_frequency_eV": 4.04, "rms_fermi_velocity_1e5_m_per_s": 6.39, "resistivity_times_mean_free_path_1e-16_ohm_m2": 20.6, "lowest_plasma_frequency_eV": 1.94, "highest_plasma_frequency_eV": 6.21, "resistivity_times_mean_free_path_along_best_axis_1e-16_ohm_m2": 9.69, "resistivity_times_mean_free_path_along_worst_axis_1e-16_ohm_m2": 55.5}, "structure": {"cell": {"a": 4.118, "b": 4.488, "c": 11.626}, "sites": [["Ca", "1a", 0, 0, 0], ["Ca", "1b", 0, 0.5, 0.2817], ["Ca", "1c", 0.5, 0, 0.4859], ["Ca", "1d", 0.5, 0.5, 0.7903], ["In", "1a", 0, 0, 0.7069], ["Ga", "1b", 0, 0.5, 0.5632], ["Ga", "1c", 0.5, 0, 0.2067], ["Ga", "1d", 0.5, 0.5, 0.073]], "relaxed_in": "r²SCAN", "starting_structure": "a calculated one from the Alexandria database"}, "ground_state": {"method": "r²SCAN", "program": "dft", "energy_above_hull_meV_per_atom": 18, "magnetic_order": "none"}, "notes_on_the_results": {"notes": ["The plasma frequency is 6.21 eV along a, 2.60 along b and 1.94 along c, with a root mean square of 4.04. On their own k-mesh, these sums have 0.41 states per eV and atom at the Fermi level.", "The resistivity times λ is 9.69 × 10⁻¹⁶ Ω m² along a, 40.6 along b and 55.5 along c, with a harmonic mean of 20.6."]}, "run_times": {"this_property": ["r²SCAN single point with band energies (8 atoms, 200 k-points, bands at 72 k-points): 44 s on 4 vCPUs (AMD EPYC).", "r²SCAN single point with band energies, 4 runs (8 atoms, 200 k-points): from 16 s (bands at 180 k-points) to 27 s (bands at 320 k-points) on 16 vCPUs (AMD EPYC), summing to 90 s.", "BoltzTraP2, band interpolation and Boltzmann transport, 3 runs (8 atoms, 6 bands): from 4 s (72 irreducible k-points) to 4 s (441 irreducible k-points) on 4 vCPUs (AMD EPYC), summing to 12 s.", "Together these used 28 vCPU-minutes."]}}